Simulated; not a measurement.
{"formula": "Pt2Ag2B", "space_group": "P4/mbm", "property": "optical response and colour of a metal", "method": {"name": "r²SCAN", "program": "dft", "known_error": "In our tests on 21 metals, its reflectance near 633 nm missed the measured one by 4 percentage points in the median, but by 19 to 28 in copper, TiN and AuAl₂, and in an earlier test by 38 in VN."}, "notes": ["The spectrum is that of independent particles, without local fields or spin–orbit coupling. The free electrons' damping isn't calculated, but taken as 0.1 eV. The transitions between bands are smeared by 0.1 eV, and their lifetimes, which would smooth peaks and dips, are left out.", "A reflectance is a flat surface's at normal incidence, and the colour is that of its mirror reflection in daylight. They and ε are means over polarisations. The film is free-standing and has that mean ε, and the sunlight is AM1.5G. The sphere is far smaller than the wavelength, and a value for a range is a mean over photon energy.", "r²SCAN puts the filled d bands of Ag too high, so any transitions from them begin too low, in a true metal by some tenths of an eV.", "The lowest plasmon is taken as the first energy at which ε₁ rises through zero with an ε₂ under 2, or under 5 if that zero is sharp. The strongest peak of energy loss can lie far higher."], "values": {"unscreened_plasma_energy_of_free_electrons_eV": 4.45, "least_unscreened_plasma_energy_over_polarisations_eV": 3.59, "polarisation_of_plasmon_and_onset": "along c", "lowest_plasmon_eV": 1.48, "interband_onset_eV": null, "width_of_clear_window_above_plasmon_eV": 0.0, "reflectance_percent": {"450 nm": 50, "550 nm": 43, "633 nm": 41, "650 nm": 40}, "permittivity_at_633_nm": {"ε1": 10, "ε2": 12}, "interband_ε2": {"0.5 eV": 13, "0.75 eV": 7.3, "1 eV": 4.1, "1.25 eV": 7.5, "1.5 eV": 10, "2 eV": 12, "3 eV": 18, "5 eV": 5.9}, "colour_CIELAB": {"L*": 71, "a*": 1, "b*": -7, "C*": 7}, "sunlight_absorbed_by_an_opaque_piece_percent": 53, "daylight_through_a_10_nm_film_percent": 31, "width_of_hyperbolic_range_eV": 0.37, "absorption_of_a_small_sphere_in_water_um2_per_um3": {"400 to 700 nm": 11, "700 to 1350 nm": 7.2}, "mean_interband_ε2_from_800_to_2500_nm": 7.9}, "structure": {"cell": {"a": 5.591, "c": 4.9}, "sites": [["Pt", "4g", 0.1655, 0.6655, 0], ["Ag", "4h", 0.3286, 0.8286, 0.5], ["B", "2a", 0, 0, 0]], "relaxed_in": "r²SCAN", "starting_structure": "a calculated one from the Open Quantum Materials Database"}, "ground_state": {"method": "r²SCAN", "program": "dft", "energy_above_hull_meV_per_atom": 0, "magnetic_order": "none"}, "notes_on_the_results": {"notes": ["The free electrons' plasma energy is 4.45 eV (3.6 across c and 5.8 along c). The plasmon is given for light polarised along c, where the crystal conducts best. With the transitions between bands, the lowest plasmon lies at 1.48 eV, where that polarisation's ε₁ rises through zero and ε₂, with the free electrons' part, is 4.7. With such a loss a zero counts only if its width is under a fifth of its energy, and this one's width is 0.27 eV, which depends on the assumed damping. By axis, the lowest plasmons are: none under 8 eV (a zero at 0.85 eV is too damped) across c and 1.48 eV along c.", "Up to 8 eV, the mean ε₂ of the transitions between bands has local peaks of 13 at 0.6 eV and 21 at 2.8 eV. For light polarised along c, the ε₂ of the transitions between bands is already over 1 at 0.3 eV, the lowest energy that is looked at, so no onset is given. It is over 1 at the plasmon, so no clear window, in which it would stay under 1, opens there.", "At 633 nm, depending on the polarisation, it reflects 40% across c and 42% along c, a contrast of 3 points by the unrounded values.", "Between 0.5 and 5 eV, a small sphere of it in water absorbs with its most prominent peak at 1.38 eV, where its cross-section for each volume is 13 μm² per μm³ and ε is −3.3 + 4.5i for the polarisation that absorbs most. By 5 eV that cross-section has risen further, to 65. The sphere's plasmon needs ε₁ near −3.5 and a small ε₂.", "From 0.97 eV to 1.34 eV the crystal is hyperbolic: ε₁ is negative for one polarisation and positive for another, and in both larger in size than ε₂. The loss matters least at 1.08 eV, where ε is 11 + 6.7i across c and −17 + 5.9i along c. Its lower end is set by the positive ε₁, and just beyond it ε is 5.6 + 5.9i across c. Its upper end is set by the negative ε₁, and just beyond it ε is −4.4 + 4.6i along c."]}, "run_times": {"this_property": ["r²SCAN single point with independent-particle optics (10 atoms, 384 k-points, 96-point k-mesh for the optics, 147 bands, k·p interpolation between the k-points): 62 s on 4 vCPUs (AMD EPYC)."]}}